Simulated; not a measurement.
{"formula": "Zr2(PO4)3", "space_group": "R-3c", "property": "magnetic moments under pressure", "method": {"name": "r²SCAN, from cells of slightly less and more volume with the shape and atoms relaxed, at 0 K", "program": "dft", "known_error": "In our tests of r²SCAN on three strongly magnetic metals, the net moment's fall with pressure was within 12% of the measured one in two of them, but three times too small in YFe₂, and in 29 crystals whose d ln m/d ln V was 1 or more, another meta-GGA found no magnetic order in half, and typically differed by a factor of two in the rest."}, "notes": ["The remaining notes are on the crystal's structure and ground state.", "r²SCAN can give a metal moments that are too large, or that the real one lacks, and can choose the wrong order."], "caution": "The crystal's structure or ground state is in some doubt; see the notes after the results.", "structure": {"cell": {"a": 8.957, "c": 22.931}, "sites": [["Zr", "12c", 0, 0, 0.1412], ["P", "18e", 0.2811, 0, 0.25], ["O", "36f", 0.0296, 0.1981, 0.1964], ["O", "36f", 0.0327, 0.2076, 0.9071]], "relaxed_in": "r²SCAN", "starting_structure": "a calculated one from the Materials Project"}, "values": {"log_moment_slope_with_log_volume": 0.12, "hydrostatic_bulk_modulus_GPa": 75.2}, "ground_state": {"method": "r²SCAN", "program": "dft", "energy_above_hull_meV_per_atom": 61, "magnetic_order": "ferromagnetic", "kind_of_order_is_decided_in_this_method": false}, "notes_on_the_results": {"notes": ["With 2% less and more volume (steps of 0.02 in ln V), and the shape and atoms relaxed, in the same magnetic order, the pressure changes by +1.30 and −1.71 GPa, which is a bulk modulus of 75.2 GPa. Each 1% of volume changes a by −0.02% and c by 1.04%.", "The integral of the spin density's size, which is 0.07 μB per atom, changes by −0.23% when squeezed and by +0.24% when stretched, so d ln m/d ln V is 0.12. The net moment doesn't change.", "The remaining notes are on the crystal's structure and ground state.", "The magnetic order is undecided, since the lowest states are too close to rank with confidence.", "The ground state's Fermi level lies about 0.1 eV below a gap of about 5.2 eV, with 2 holes between them for every 34 atoms. The crystal's carriers and moments are those of holes in its anions' p bands. A functional without exact exchange spreads such holes too far, and so can a hybrid on the same symmetric structure. A real crystal would probably trap them, on single anions or in bonds between two, and not be a magnetic metal."]}, "run_times": {"this_property": ["r²SCAN relaxation in a fixed cell, 7 runs (34 atoms, 6×6×6 k-mesh, spin-polarised): from 62 s to 2.8 min (both of those: 5 steps) on 16 vCPUs, summing to 13 min."]}}